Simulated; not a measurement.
{"formula": "Sc2VO5", "space_group": "Pna2_1", "property": "Bader charges", "method": {"name": "r²SCAN+U (U = 1 eV on V), with Bader's analysis of the density", "program": "our DFT code", "known_error": "In our tests on over 100 crystals, our DFT code's and VASP's mean charges of an element differed by 0.01 e in the median, and by about 0.3 e at most, in perchlorates, where our DFT code's match a calculation with all the electrons."}, "notes": ["Sites are numbered by element in the order of the structure's list, and are given only where an element's atoms differ by 0.05 e or more.", "A Bader charge is not an oxidation state: in a salt it's usually smaller, and in an alloy it also counts how the atoms share the space.", "Our own script averages the atoms' charges, and gives any maximum of the density on a bond between two like atoms of a non-metal or metalloid to those atoms.", "The remaining notes are on the crystal's structure and ground state.", "r²SCAN+U can choose the wrong magnetic order, or give one to a crystal that really has none.", "A U can give moments to a compound with one d electron that really has none, as it does the metal SrVO₃, and VO₂, whose ions really pair.", "With a U, an order of the d orbitals can distort a crystal far more than it really does."], "caution": "The crystal's structure or ground state is in some doubt; see the notes after the results.", "structure": {"cell": {"a": 7.054, "b": 14.578, "c": 3.425}, "sites": [["Sc", "4a", 0.0763, 0.0923, 0], ["Sc", "4a", 0.1493, 0.7333, 0.002], ["V", "4a", 0.1242, 0.4265, 0.0249], ["O", "4a", 0.0767, 0.4545, 0.5065], ["O", "4a", 0.0828, 0.1839, 0.4992], ["O", "4a", 0.1115, 0.6523, 0.5008], ["O", "4a", 0.1462, 0.0051, 0.5019], ["O", "4a", 0.2116, 0.8309, 0.4975]], "relaxed_in": "r²SCAN+U (U = 1 eV on V)", "starting_structure": "a calculated one from the Alexandria database"}, "values": {"mean_charges_e": {"Sc": 2.12, "V": 2.21, "O": -1.29}, "charges_of_unlike_sites_e": {"O1": -1.13, "O2": -1.38, "O3": -1.34, "O4": -1.33, "O5": -1.27}, "mean_basin_volumes_Å3": {"Sc": 8.6, "V": 6.9, "O": 12.8}}, "ground_state": {"method": "r²SCAN+U", "program": "our DFT code", "energy_above_hull_meV_per_atom": 32, "magnetic_order": "ferromagnetic", "kind_of_order_is_decided_in_this_method": false}, "notes_on_the_results": {"notes": ["The remaining notes are on the crystal's structure and ground state.", "The crystal's relaxation began in space group Pnma with 32 atoms in the primitive cell, and didn't keep that symmetry.", "Another structure of this formula, one from the Materials Project in space group C2, lies 29 meV per atom below the crystal.", "The magnetic order is undecided, since the lowest states are too close to rank with confidence."]}, "run_times": {"this_property": ["Our DFT code, r²SCAN+U single point with Bader charges (32 atoms, 108 k-points, spin-polarised): 64 s on 16 vCPUs (AMD EPYC)."]}}